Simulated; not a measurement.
{"formula": "Fe3CoB4", "space_group": "Pm", "property": "surface energy and work function", "of": {"face": "(0 1 2)", "terminations": ["2 B, with FeCo at 0.14 Å beneath it as cut", "2 B, with 2 Fe at 0.14 Å beneath it as cut"]}, "method": {"name": "r²SCAN on a slab", "program": "dft", "known_error": "In our r²SCAN tests on four faces of Fe and Ni, work functions were 0.25 to 1.0 eV too low, and Fe's mean surface energy matched measurement; other magnets' are untested."}, "notes": ["Those differ slightly, which adds to the error of any difference between the runs, and can by itself fail a check.", "The slab was started in the crystal's magnetic order, and no other was tried at the face.", "The surface stress is rough: in our test on one face of a metal, it went from 0.8 to 1.9 N/m with the mesh and the thickness.", "The moments are sizes, for each element's outermost atoms, however deep those lie. Each is within a sphere whose radius is about 0.4 of its atom's shortest bond, so a change in that bond at the face changes the value by that alone.", "The cut breaks 28.1 Fe–B (2.13 to 2.20 Å), 15.6 Fe–Fe (2.57 to 2.92 Å), 12.5 Fe–Co (2.61 to 2.84 Å), 9.4 Co–B (2.09 to 2.11 Å) and 6.2 B–B (1.78 to 1.80 Å) bonds per nm², for the two new faces together.", "The slab's two sides differ, so its energy and stress are their means, and any pair of numbers is in the order of the terminations.", "The slab is bare and stoichiometric. A learned potential (PET-OMat) chose its cut and starting positions, from which r²SCAN relaxed it, with its middle held. A reconstruction may have been missed, and no other thickness was tried.", "The remaining notes are on the crystal's structure and ground state.", "r²SCAN puts the magnetic metals Cr, Fe and Co too low in energy beside many of their compounds, so one that has been made can seem unstable, most of all where that element is among its competing phases.", "r²SCAN can give a metal moments that are too large, or that the real one lacks, and can choose the wrong order."], "structure": {"cell": {"a": 4.012, "b": 2.949, "c": 5.389, "beta": 90.88}, "sites": [["Fe", "1a", 0, 0, 0], ["Fe", "1a", 0.2509, 0, 0.5112], ["Fe", "1b", 0.4905, 0.5, 0.8672], ["Co", "1b", 0.751, 0.5, 0.3609], ["B", "1a", 0.498, 0, 0.1586], ["B", "1a", 0.7544, 0, 0.6405], ["B", "1b", 0.2572, 0.5, 0.2259], ["B", "1b", 0.9825, 0.5, 0.715]], "relaxed_in": "r²SCAN", "starting_structure": "a calculated one from the Open Quantum Materials Database", "slab": {"atoms": 96, "thickness_A": 11.9, "surface_cell": {"a": 4.01, "b": 15.98, "gamma": 90.6}}}, "values": {"mean_surface_energy_J_per_m2": 2.13, "work_function_eV": [5.12, 5.08], "mean_tensile_surface_stress_averaged_over_directions_N_per_m": 4.2, "outer_atoms_move_out_from_slab_middle_A": [{"B": -0.04}, {"B": -0.06}], "moment_within_spheres_of_topmost_atoms_μB": [{"Fe": 2.51}, {"Fe": 2.28}], "their_moment_within_spheres_in_the_crystal_μB": [{"Fe": 2.12}, {"Fe": 1.93}]}, "ground_state": {"method": "r²SCAN", "program": "dft", "energy_above_hull_meV_per_atom": 30, "magnetic_order": "antiferromagnetic"}, "run_times": {"this_property": ["The learned potential PET-OMat, first guess at the structure, which DFT may not use (16 atoms): 9 s on 4 vCPUs (AMD EPYC).", "The learned potential PET-OMat, screening and relaxations of candidate slabs, 4 runs: from 39 s (at most 96 atoms, 1 face) to 3.1 min (at most 96 atoms, 14 faces) on 16 vCPUs, summing to 5.4 min.", "r²SCAN relaxation in a fixed cell (96 atoms, 27 k-points, spin-polarised, cell with vacuum, 5 steps): 5.9 min on 16 vCPUs (AMD EPYC).", "r²SCAN single point (96 atoms, 56 k-points, spin-polarised, cell with vacuum): 46 min on 32 vCPUs (AMD EPYC).", "r²SCAN single point (16 atoms, 1,848 k-points, spin-polarised): 11 s on one H100 GPU.", "r²SCAN relaxation in a fixed cell, 3 runs (spin-polarised, cell with vacuum): from 39 s (16 atoms, 117 k-points, 5 steps) to 3.1 min (48 atoms, 52 k-points, 6 steps) on 16 vCPUs (AMD EPYC), summing to 5.9 min.", "r²SCAN single point, 5 runs (spin-polarised): from 40 s (16 atoms, 266 k-points, cell with vacuum) to 3.0 min (48 atoms, 114 k-points, cell with vacuum) on 16 vCPUs (AMD EPYC), summing to 7.6 min.", "Together these used 31 vCPU-hours and 11 s of an H100.", "These runs were for 4 cuts of its faces together."]}}